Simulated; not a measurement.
{"formula": "BaAgVS4", "space_group": "P2_1/m", "property": "relaxed structure and formation energy", "method": {"name": "r²SCAN+rVV10", "program": "dft", "known_error": "On compounds with a large volume per atom in our tests, it missed measured formation enthalpies by 0.06 eV per atom and volumes by 1.7% on average. Its competing phases and elements may have used any of our builds. Put on one zero, their energies agreed within 0.13 meV per atom in nine of ten, but about one magnetic run in fifty ended in another state."}, "notes": ["A learned potential took the relaxation's first steps, and DFT finished it. No distortion of lower symmetry was looked for, except any that an order of spins or orbitals brings, so the crystal may be unstable against one.", "The hull is built from a list of measured and predicted phases of these elements, in the same method. Most of those were relaxed by a learned potential and then loosely by DFT, which in a few left the potential's cell as it was.", "In our tests the cohesive energies of 22 transition metals missed by 0.4 eV per atom on average, and a compound carries its elements' errors in proportion.", "A label such as S1 counts that element's sites, in the structure's order.", "The formation energy is relative to fcc Ag, bcc Ba, bcc V and orthorhombic S₈.", "Our list of phases has no other structure of this formula, so none was compared.", "r²SCAN+rVV10 puts Cu's and Ag's filled d levels too high, so such a compound's gap is typically 0.6 to 1.1 eV too narrow, and can close."], "values": {"formation_energy_eV_per_atom": -1.198, "energy_above_hull_meV_per_atom": 45, "cohesive_energy_eV_per_atom": 4.43, "band_gap_eV": 1.12, "gap_is_direct": false, "least_direct_gap_eV": 1.47, "density_g_per_cm3": 4.26, "volume_Å3_per_atom": 23.64, "magnetic_order": "none", "dimensions_of_bonding": 3, "is_polar": false, "nearest_neighbours_Å": {"V–S": 2.13, "Ag–S": 2.45, "Ba–S": 3.15}, "neighbours": {"Ag": "4 S (1 at 2.45, 2 at 2.61 and 1 at 2.83 Å) and 2 V at 2.98 and 2.99 Å [AgS₄, with angles of 83, 89 and 138°]", "Ba": "9 S at 3.15 to 3.48 Å [2 more S at 4.11 Å]", "V": "4 S (1 at 2.13, 2 at 2.14 and 1 at 2.20 Å) and 2 Ag at 2.98 and 2.99 Å [VS₄ tetrahedron, angles 106 to 118°]", "S1": "1 V at 2.20 Å, 1 Ag at 2.83 Å (V–S–Ag 72°) and 4 Ba (1 at 3.20, 1 at 3.42 and 2 at 3.45 Å)", "S2": "1 V at 2.13 Å, 1 Ag at 2.45 Å (V–S–Ag 81°) and 1 Ba at 3.15 Å", "S3": "1 V at 2.14 Å, 1 Ag at 2.61 Å (V–S–Ag 77°) and 2 Ba at 3.25 and 3.48 Å"}, "shortest_distances_of_other_pairs_Å": {"Ba–V": 3.64}, "lowest_mixture_of_other_formulas": [{"formula": "Ba3V2S8", "space_group": "R-3m", "share_of_atoms": 0.619, "formation_energy_eV_per_atom": -1.718, "structure_is_from": "OQMD"}, {"formula": "Ag3VS4", "space_group": "Pmn2_1", "share_of_atoms": 0.381, "formation_energy_eV_per_atom": -0.471, "structure_is_from": "our own calculations"}], "energy_above_that_mixture_meV_per_atom": 45}, "structure": {"cell": {"a": 5.778, "b": 6.878, "c": 8.759, "beta": 108.04}, "sites": [["Ag", "2e", 0.2259, 0.25, 0.3926], ["Ba", "2e", 0.2239, 0.25, 0.9088], ["V", "2e", 0.6829, 0.25, 0.3019], ["S", "2e", 0.8362, 0.25, 0.1017], ["S", "2e", 0.9286, 0.25, 0.5396], ["S", "4f", 0.4545, -0.0018, 0.2687]], "relaxed_in": "r²SCAN+rVV10", "before_relaxation": {"source": "a calculated one from the Alexandria database", "space_group": "P2_1/m", "cell": {"a": 5.925, "b": 7.252, "c": 8.656, "beta": 105.95}, "sites": [["Ag", "2e", 0.1972, 0.25, 0.3508], ["Ba", "2e", 0.2383, 0.25, 0.905], ["V", "2e", 0.6859, 0.25, 0.296], ["S", "2e", 0.8361, 0.25, 0.0886], ["S", "2e", 0.9331, 0.25, 0.5291], ["S", "4f", 0.4648, 0.0076, 0.267]]}}, "notes_on_the_results": {"notes": ["Through its 4 S, Ag shares a face with 1 Ba, edges with 2 V, and corners with 6 Ba. Through its 9 S, Ba shares faces with 1 Ag, 2 Ba and 1 V, edges with 2 Ba and 2 V, and corners with 6 Ag, 4 Ba and 2 V. Through its 4 S, V shares a face with 1 Ba, edges with 2 Ag and 2 Ba, and corners with 2 Ba.", "No moments survive from a start with parallel spins.", "The band gap is indirect, from a point near k = (0.5, 0.08, 0) to Γ. The least direct gap lies at a point near k = (0.47, 0.06, 0.04). Here k is in the reciprocal axes of the conventional cell."]}, "run_times": {"relaxation_and_ground_state": ["The learned potential PET-OMat, first guess at the structure, which DFT may not use (14 atoms): 10 s on 4 vCPUs (Intel Xeon).", "r²SCAN+rVV10 single point (14 atoms, 30 k-points, spin-polarised): 20 s on 4 vCPUs (AMD EPYC).", "r²SCAN+rVV10 single point (14 atoms, 144 k-points): 13 s on 16 vCPUs (AMD EPYC).", "r²SCAN+rVV10 relaxation (14 atoms, 30 k-points, 9 steps): 14 s on 16 vCPUs (AMD EPYC).", "r²SCAN+rVV10 single point with band energies (14 atoms, 30 k-points, bands at 74 k-points): 11 s on 16 vCPUs (AMD EPYC).", "r²SCAN+rVV10 single point with band energies, 3 runs (14 atoms, 30 k-points): from 14 s (bands at 8 k-points) to 18 s (bands at 11 k-points) on 4 vCPUs (AMD EPYC), summing to 47 s.", "Together these used 15 vCPU-minutes."]}}